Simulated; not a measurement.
{"formula": "CaHfAu4", "space_group": "P4/mmm", "property": "Mössbauer parameters", "of": {"nucleus": "197Au"}, "method": {"name": "r²SCAN", "program": "dft", "known_error": "Those of linear gold(I) were 11 to 38% too small, and those of square-planar gold(III) up to 1.9 mm/s off, most of all where the measured one is near zero."}, "notes": ["Spin–orbit coupling is left out, which can move the gradients at and beside Hf and Au. In our tests it moved some heavy elements' by next to nothing, and Bi's in Bi₂Se₃ by over half.", "The line was fitted to shifts from −1.47 to +2.45 mm/s, so one outside that range may be further off."], "structure": {"cell": {"a": 3.621, "c": 8.943}, "sites": [["Ca", "1a", 0, 0, 0], ["Hf", "1d", 0.5, 0.5, 0.5], ["Au", "2g", 0, 0, 0.3425], ["Au", "2h", 0.5, 0.5, 0.177]], "relaxed_in": "r²SCAN", "starting_structure": "a calculated one from the Alexandria database"}, "values": {"sites": {"Au1": {"isomer_shift_mm_per_s": null, "quadrupole_splitting_mm_per_s": -0.74, "Vzz_1e21_V_per_m2": -6.93, "asymmetry": 0, "Vzz_axis": "along c (along its bonds to Au and Ca)"}, "Au2": {"isomer_shift_mm_per_s": null, "quadrupole_splitting_mm_per_s": -1.15, "Vzz_1e21_V_per_m2": -10.9, "asymmetry": 0, "Vzz_axis": "along c (along its bonds to Au and Hf)"}}}, "ground_state": {"method": "r²SCAN", "program": "dft", "energy_above_hull_meV_per_atom": 50, "magnetic_order": "none"}, "notes_on_the_results": {"notes": ["The parameters are for atoms at rest. Velocities are for the γ ray of 77.3 keV. The splitting has the sign of eQVzz, for the ground level's tabulated quadrupole moment Q of +547 mb (Stone, IAEA, INDC(NDS)-0833, 2021). A site's number counts its element's sites in the structure's order.", "At Au1 the isomer shift comes out as +3.99 mm/s.", "At Au2 the isomer shift comes out as +4.26 mm/s.", "By Löwdin's projections in the DFT code, Au1's d orbitals hold 9.59 electrons, and dxy + dx²−y² − (dxz + dyz)/2 − dz² is −0.02, with z along the axis of Vzz; Au2's d orbitals hold 9.68 electrons, and dxy + dx²−y² − (dxz + dyz)/2 − dz² is +0.05, with z along the axis of Vzz. These counts move charge from anions to cations, so they compare only between sites with like neighbours, and to about 0.03 electron. A positive imbalance makes Vzz more positive, but uneven p orbitals, which aren't counted, often outweigh it.", "The isomer shift is against a source in Pt, from the density at the nucleus by a straight line that is fitted to the measured shifts of 12 sites. It misses those by nearly a fifth of their range, so the shift isn't given as a value."]}, "run_times": {"this_property": ["r²SCAN single point with electric field gradients (6 atoms, 3,380 k-points): 2.1 min on 4 vCPUs (Intel Xeon).", "r²SCAN single point with electric field gradients on a coarser k-mesh as a check (6 atoms, 1,568 k-points): 70 s on 4 vCPUs (Intel Xeon).", "r²SCAN single point (6 atoms, 726 k-points): 23 s on 4 vCPUs (AMD EPYC).", "Together these used 15 vCPU-minutes."]}}